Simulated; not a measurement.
{"formula": "Ta3W", "space_group": "Cmcm", "property": "orbital make-up of the electronic states", "method": {"name": "r²SCAN, with Löwdin's projections of the states", "program": "our DFT code", "known_error": "In our tests on 61 crystals, our DFT code and VASP agreed within 0.05 eV on a centre and 1 point on a share nine times in ten, but another choice of orbitals often changes a share by 10 to 60% of itself, and typically moves a centre by 0.1 eV, or by 0.3 for an early metal's d and 0.7 for a metal's p."}, "notes": ["Our DFT code projects the states on free atoms' orbitals, made orthogonal by Löwdin's method, and our own script averages over energy, so counts and shares are approximate.", "A shell's centre is the mean energy of the middle 80% of its filled states, over all its element's atoms, and its marks are the means around their 10% and 90% points. Its count includes its share of the bonds, so a formally empty shell has one too.", "Energies are from the Fermi level, and states are counted down to −17 eV. A shell may have gaps between its marks, so its centre is a mean and needn't be a level. Weight in a distant band can pull a mark far out, and the centre too.", "Densities of states are of both spins, and are converged to about 5%, except beside narrow peaks and in dips. Those at the Fermi level are averaged over about 0.1 eV, so beside a steep edge they take in its tail.", "The rest of the states lies in shells that aren't named, such as most elements' outer s, or in no orbital, as between the atoms. Most metals' empty p shells aren't projected on, so their neighbours' counts and shares take in part of that weight.", "These states are calculated without spin–orbit coupling, which would split Ta 5d and W 5d."], "caution": "The crystal's structure or ground state is in some doubt; see the notes after the results.", "values": {"filled_shells": {"Ta 5d": {"electrons_per_atom": 4.0, "centre_eV": -1.92, "lower_mark_eV": -4.1, "upper_mark_eV": -0.4}, "W 5d": {"electrons_per_atom": 5.0, "centre_eV": -1.98, "lower_mark_eV": -4.0, "upper_mark_eV": -0.5}}, "states_at_the_fermi_level_per_eV_per_atom": 0.89, "mean_states_per_eV_per_atom_in_ranges_from_the_fermi_level": {"−1.5 to 0 eV": 1.29, "−0.3 to 0 eV": 1.08, "0 to 0.3 eV": 0.89, "0 to 1.5 eV": 0.49}, "shares_at_the_fermi_level_percent": {"Ta 5d": 68, "W 5d": 16, "the rest": 15}, "states_at_the_fermi_level_per_eV_per_atom_of_its_element": {"Ta 5d": 0.81, "W 5d": 0.59}}, "structure": {"cell": {"a": 6.546, "b": 9.225, "c": 4.612}, "sites": [["Ta", "4c", 0, 0.1205, 0.25], ["Ta", "8g", 0.244, 0.3748, 0.25], ["W", "4c", 0, 0.6272, 0.25]], "relaxed_in": "r²SCAN", "starting_structure": "a calculated one from the Alexandria database"}, "ground_state": {"method": "r²SCAN", "program": "our DFT code", "energy_above_hull_meV_per_atom": 19, "magnetic_order": "none"}, "notes_on_the_results": {"notes": ["Within 1.5 eV of the Fermi level the density of states, per eV and atom and averaged over about 0.1 eV, is highest (1.57) at −0.60 eV. It stays above half of that from −2.08 to +0.38 eV. Within 1.5 eV of the Fermi level it is lowest (0.27) at +0.85 eV.", "The remaining notes are on the crystal's structure and ground state.", "The crystal lies 19 meV per atom above another structure of this formula, one from Alexandria in space group Immm."]}, "run_times": {"this_property": ["Our DFT code, r²SCAN single point with density of states (8 atoms, 392 k-points, 2,016-point k-mesh for the density of states): 12 s on 16 vCPUs (AMD EPYC)."]}}